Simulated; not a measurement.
{"formula": "Ba3Ti2S7", "space_group": "Cmmm", "property": "band gap", "method": {"name": "HSE06, without phonons or spin–orbit coupling, but for the values that name the coupling", "program": "dft", "known_error": "In our tests on 27 semiconductors to which it gave under 1 eV, HSE06 missed the measured gap by 0.2 eV on average."}, "notes": ["HSE06's band edges were sought on its k-mesh, at points where the ground state's bands lie at or near their edges, and where its own levels pointed to a narrower gap. So a place that symmetry doesn't fix is usually taken from those bands, and is only rough.", "The change that spin–orbit coupling makes to the gap is from HSE06 made self-consistent with it.", "Coordinates of k are in the reciprocal axes of the conventional cell."], "caution": "The crystal's structure or ground state is in some doubt; see the notes after the results.", "values": {"band_gap_eV": 0.61, "gap_type": "indirect, but nearly direct", "valence_top_at": "near k = (0, 0, 0.07)", "conduction_bottom_at": "zone-boundary point k = (0, 1, 0)", "least_direct_gap_eV": 0.62, "least_direct_gap_at": "Γ", "band_gap_with_spin_orbit_eV": 0.58, "gap_type_with_spin_orbit": "direct", "valence_top_with_spin_orbit_at": "Γ", "conduction_bottom_with_spin_orbit_at": "Γ", "least_direct_gap_with_spin_orbit_eV": 0.58}, "structure": {"cell": {"a": 4.858, "b": 24.944, "c": 4.679}, "sites": [["Ba", "2a", 0, 0, 0], ["Ba", "4i", 0, 0.1822, 0], ["Ti", "4j", 0, 0.3991, 0.5], ["S", "2c", 0.5, 0, 0.5], ["S", "4i", 0, 0.4021, 0], ["S", "4j", 0, 0.0956, 0.5], ["S", "4j", 0, 0.3028, 0.5]], "relaxed_in": "r²SCAN+rVV10", "starting_structure": "a calculated one from the Alexandria database"}, "ground_state": {"method": "r²SCAN+rVV10", "program": "dft", "energy_above_hull_meV_per_atom": 79, "band_gap_eV": 0.13, "magnetic_order": "none"}, "notes_on_the_results": {"notes": ["At their nearest, the two edges' k-points lie 0.27 Å⁻¹ apart.", "The remaining notes are on the crystal's structure and ground state.", "Another structure of this formula, one built by analogy with a form of Ba₃Zr₂S₇, in space group I4/mmm, lies 54 meV per atom below the crystal."]}, "run_times": {"this_property": ["HSE06 single point with band energies, 4 runs (12 atoms): from 16 s (20 k-points, bands at 4 k-points) to 36 s (60 k-points, bands at 4 k-points) on 16 vCPUs, summing to 1.7 min.", "HSE06 single point, 2 runs (12 atoms): 11 s (60 k-points) and 11 s (20 k-points) on 16 vCPUs.", "r²SCAN+SOC single point with band energies (12 atoms, 40 k-points, with a search for the band edges over many further k-points): 9 s on 16 vCPUs (AMD EPYC).", "HSE06+SOC single point with band energies, 2 runs (12 atoms, 20 k-points): 59 s (bands at 2 k-points) and 3.1 min (bands at 4 k-points) on 16 vCPUs.", "r²SCAN single point, 2 runs (12 atoms): 16 s (30 k-points) and 22 s (128 k-points) on 4 vCPUs (Intel Xeon).", "r²SCAN single point with band energies (12 atoms, 80 k-points, bands at 97 k-points): 9 s on 16 vCPUs (AMD EPYC).", "r²SCAN single point with band energies (12 atoms, 80 k-points, bands at 27 k-points): 23 s on 4 vCPUs (Intel Xeon).", "Together these used 1.8 vCPU-hours."]}}